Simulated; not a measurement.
{"formula": "RbBrCl6", "space_group": "C2/m", "property": "Bader charges", "method": {"name": "r²SCAN+rVV10, with Bader's analysis of the density", "program": "our DFT code", "known_error": "In our tests on over 100 crystals, our DFT code's and VASP's mean charges of an element differed by 0.01 e in the median, and by about 0.3 e at most, in perchlorates, where our DFT code's match a calculation with all the electrons."}, "notes": ["Sites are numbered by element in the order of the structure's list, and are given only where an element's atoms differ by 0.05 e or more.", "A Bader charge is not an oxidation state: in a salt it's usually smaller, and in an alloy it also counts how the atoms share the space.", "Our own script averages the atoms' charges, and gives any maximum of the density on a bond between two like atoms of a non-metal or metalloid to those atoms.", "The remaining notes are on the crystal's structure and ground state.", "The gap of a halide in r²SCAN+rVV10 is typically 25 to 35% too narrow, by our tests."], "structure": {"cell": {"a": 7.978, "b": 11.219, "c": 5.718, "beta": 105.96}, "sites": [["Rb", "2a", 0, 0, 0], ["Br", "2d", 0, 0.5, 0.5], ["Cl", "4i", 0.2189, 0, 0.5764], ["Cl", "8j", 0.1767, 0.3019, 0.8638]], "relaxed_in": "r²SCAN+rVV10", "starting_structure": "a calculated one from the Alexandria database"}, "values": {"mean_charges_e": {"Rb": 0.88, "Br": 0.23, "Cl": -0.18}, "charges_of_unlike_sites_e": {"Cl1": -0.45, "Cl2": -0.05}, "mean_basin_volumes_Å3": {"Rb": 26.8, "Br": 27.2, "Cl": 30.6}}, "ground_state": {"method": "r²SCAN+rVV10", "program": "our DFT code", "energy_above_hull_meV_per_atom": 40, "magnetic_order": "none"}, "notes_on_the_results": {"notes": ["The basins leave out 4% of the cell, where the density is under 0.001 electrons per bohr³."]}, "run_times": {"this_property": ["Our DFT code, r²SCAN+rVV10 single point with Bader charges (8 atoms, 160 k-points): 30 s on 4 vCPUs (Intel Xeon)."]}}